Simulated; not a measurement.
{"formula": "Ru3AuAl4", "space_group": "Pmmm", "property": "relaxed structure and formation energy", "method": {"name": "r²SCAN", "program": "dft", "known_error": "On alloys and other crystals with few anions or none in our tests, it missed measured formation enthalpies by 0.05 eV per atom and volumes by 1.5% on average. Its competing phases and elements may have used one too. Put on one zero, their energies agreed within 0.13 meV per atom in nine of ten, but about one magnetic run in fifty ended in another state."}, "notes": ["A learned potential took the relaxation's first steps, and DFT finished it. No distortion of lower symmetry was looked for, except any that an order of spins or orbitals brings, so the crystal may be unstable against one.", "The values with spin–orbit coupling rest on a further run, with no atom moved. All the others leave it out.", "The hull is built from a list of measured and predicted phases of these elements, in the same method. Most of those were relaxed by a learned potential and then loosely by DFT, which in a few left the potential's cell as it was.", "In our tests the cohesive energies of 22 transition metals missed by 0.4 eV per atom on average, and a compound carries its elements' errors in proportion.", "The states at the Fermi level are averaged over about 0.1 eV.", "A label such as Ru1 counts that element's sites, in the structure's order.", "The formation energy is relative to hcp Ru, fcc Au and fcc Al.", "Our list of phases has no other structure of this formula, so none was compared."], "values": {"formation_energy_eV_per_atom": -0.724, "energy_above_hull_meV_per_atom": 0, "cohesive_energy_eV_per_atom": 5.31, "band_gap_eV": 0.0, "states_at_fermi_level_per_eV_per_atom": 0.19, "unenhanced_sommerfeld_coefficient_mJ_per_K2_per_mol_of_atoms": 0.44, "density_g_per_cm3": 9.19, "volume_Å3_per_atom": 13.74, "magnetic_order": "none", "formation_energy_with_spin_orbit_eV_per_atom": -0.731, "band_gap_with_spin_orbit_eV": 0.0, "states_at_fermi_level_with_spin_orbit_per_eV_per_atom": 0.19, "dimensions_of_bonding": 3, "is_polar": false, "nearest_neighbours_Å": {"Ru–Al": 2.5, "Au–Al": 2.61}, "neighbours": {"Ru1": "8 Al (4 at 2.50 and 4 at 2.61 Å) and 6 Ru (4 at 3.05 and 2 at 3.09 Å)", "Ru2": "8 Al (2 at 2.55, 4 at 2.62 and 2 at 2.69 Å), 2 Au at 2.92 Å and 4 Ru (2 at 3.05 and 2 at 3.09 Å)", "Au": "8 Al (4 at 2.61 and 4 at 2.75 Å), 4 Ru at 2.92 Å and 2 Au at 3.09 Å", "Al1": "8 Ru (4 at 2.61 and 4 at 2.69 Å) and 6 Al (4 at 2.87 and 2 at 3.09 Å)", "Al2": "4 Ru at 2.55 Å and 4 Au at 2.61 Å", "Al3": "6 Ru (2 at 2.50 and 4 at 2.62 Å), 2 Au at 2.75 Å and 2 Al at 2.87 Å"}, "lowest_mixture_of_other_formulas": [{"formula": "Ru2AuAl3", "space_group": "Cmmm", "share_of_atoms": 0.5, "formation_energy_eV_per_atom": -0.703, "structure_is_by_analogy": true}, {"formula": "Ru5AuAl6", "space_group": "Immm", "share_of_atoms": 0.5, "formation_energy_eV_per_atom": -0.737, "structure_is_by_analogy": true}], "energy_above_that_mixture_meV_per_atom": -4}, "structure": {"cell": {"a": 3.087, "b": 4.198, "c": 8.479}, "sites": [["Ru", "1a", 0, 0, 0], ["Ru", "2r", 0, 0.5, 0.2602], ["Au", "1c", 0, 0, 0.5], ["Al", "1f", 0.5, 0.5, 0], ["Al", "1h", 0.5, 0.5, 0.5], ["Al", "2s", 0.5, 0, 0.2315]], "relaxed_in": "r²SCAN", "before_relaxation": {"source": "a calculated one from the Alexandria database", "space_group": "Pmmm", "cell": {"a": 3.116, "b": 4.224, "c": 8.553}, "sites": [["Ru", "1a", 0, 0, 0], ["Ru", "2r", 0, 0.5, 0.2607], ["Au", "1c", 0, 0, 0.5], ["Al", "1f", 0.5, 0.5, 0], ["Al", "1h", 0.5, 0.5, 0.5], ["Al", "2s", 0.5, 0, 0.2305]]}}, "notes_on_the_results": {"notes": ["The relaxed crystal is itself among the listed phases, one from Alexandria.", "No lower state came from starting with parallel spins."]}, "run_times": {"relaxation_and_ground_state": ["The learned potential PET-MAD, first guess at the structure, which DFT may not use (8 atoms): 16 s on 4 vCPUs (Intel Xeon).", "r²SCAN single point, 5 runs (8 atoms): from 8 s (288 k-points, light settings) to 18 s (792 k-points) on 4 vCPUs, summing to 62 s.", "r²SCAN relaxation, 2 runs (8 atoms): 8 s (378 k-points, 5 steps) and 14 s (792 k-points, 4 steps) on 16 vCPUs (AMD EPYC).", "r²SCAN single point with band energies (8 atoms, 420 k-points, bands at 342 k-points): 8 s on 16 vCPUs (AMD EPYC).", "r²SCAN single point with density of states (8 atoms, 216 k-points, 1,728-point k-mesh for the density of states): 8 s on 16 vCPUs (AMD EPYC).", "r²SCAN+SOC single point with density of states (8 atoms, 216 k-points, 1,728-point k-mesh for the density of states): 25 s on 16 vCPUs (AMD EPYC).", "Together these used 22 vCPU-minutes."]}}